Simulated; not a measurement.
{"formula": "Hf4CoRh3", "space_group": "I4/mmm", "property": "electric field gradients and quadrupole couplings", "method": {"name": "r²SCAN", "program": "dft", "known_error": "In our tests on 74 crystals, none a known magnet or with a U, 83 quadrupole couplings lay typically 10% from the measured ones, but small ones can be far off, and in four salts with nearly degenerate d orbitals Fe's Mössbauer splittings were mostly 1.6 to 3 times too large."}, "notes": ["The gradients are for atoms at rest. Vzz is the tensor's principal value of largest size. A coupling is the size of eQVzz/h, for the isotope's tabulated quadrupole moment Q (Stone, IAEA, INDC(NDS)-0833, 2021). A site's number counts its element's sites in the structure's order.", "Spin–orbit coupling is left out, which can move the gradients at and beside Hf. In our tests it moved some heavy elements' by next to nothing, and Bi's in Bi₂Se₃ by over half.", "The gradients are those of the magnetic state, whose order, uneven filling of the orbitals or slight distortion can give a site a gradient or an asymmetry that the structure's symmetry forbids. Where it makes a site's atoms differ, the largest is given. An NQR line leaves out the hyperfine field of that order, which would split it.", "The remaining notes are on the crystal's structure and ground state.", "r²SCAN puts the magnetic metals Cr, Fe and Co too low in energy beside many of their compounds, so one that has been made can seem unstable, most of all where that element is among its competing phases.", "r²SCAN can give a metal moments that are too large, or that the real one lacks, and can choose the wrong order."], "caution": "Some of these results are doubtful; see the notes after them.", "values": {"sites": {"Hf": {"Vzz_1e21_V_per_m2": 1.46, "asymmetry": 0.95, "isotope": "177Hf", "quadrupole_coupling_size_MHz": 119, "highest_NQR_line_MHz": 23.0}, "Co": {"Vzz_1e21_V_per_m2": -0.57, "asymmetry": 0.18, "Vzz_axis": "along c", "isotope": "59Co", "quadrupole_coupling_size_MHz": 5.76, "highest_NQR_line_MHz": 1.23}, "Rh1": {"Vzz_1e21_V_per_m2": 5.02, "asymmetry": 0.16}, "Rh2": {"Vzz_1e21_V_per_m2": -2.74, "asymmetry": 0.03}}}, "structure": {"cell": {"a": 4.606, "c": 12.803}, "sites": [["Hf", "8g", 0, 0.5, 0.1236], ["Co", "2a", 0, 0, 0], ["Rh", "2b", 0, 0, 0.5], ["Rh", "4e", 0, 0, 0.2451]], "relaxed_in": "r²SCAN", "starting_structure": "a calculated one from the Alexandria database"}, "ground_state": {"method": "r²SCAN", "program": "dft", "energy_above_hull_meV_per_atom": 55, "magnetic_order": "antiferromagnetic"}, "notes_on_the_results": {"notes": ["By Löwdin's projections, Co's d orbitals hold 7.76 electrons, and dxy + dx²−y² − (dxz + dyz)/2 − dz² is 0.00, with z along the axis of Vzz. These counts move charge from anions to cations, so they compare only between sites with like neighbours, and to about 0.03 electron. A positive imbalance makes Vzz more positive, but uneven p orbitals, which aren't counted, often outweigh it.", "At Hf, Rh1 and Rh2, a coarser mesh of k-points may change the gradient by up to a quarter, or by 0.04 × 10²¹ V/m² where it is small.", "Where the asymmetry is near 1, Vzz's sign and axis say little.", "The remaining notes are on the crystal's structure and ground state.", "Against the structure on which the magnetic orders were first compared, the lowest one's relaxation strains the crystal by up to 3.5% and shifts atoms by up to 0.06 Å."]}, "run_times": {"this_property": ["r²SCAN single point with electric field gradients, 2 runs (16 atoms, spin-polarised): 79 s (392 k-points) and 94 s (784 k-points) on 16 vCPUs (AMD EPYC).", "r²SCAN single point (16 atoms, 400 k-points, spin-polarised): 2.9 min on 16 vCPUs (Intel Xeon).", "Together these used 93 vCPU-minutes."]}}